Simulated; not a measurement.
{"formula": "Ga2TiO5", "space_group": "P2_1", "property": "second-order optical susceptibility", "method": {"name": "r²SCAN perturbation theory to third order, for the electrons at low frequency with the ions held", "program": "The DFT code, with our own scripts for the figures over directions", "known_error": "In our tests on 17 crystals with gaps over 1.5 eV in r²SCAN, a main entry was typically 15% from the one measured with infrared light and at worst 3 times it, in NaNO₂, and small entries were far rougher."}, "notes": ["The response has local fields but no excitons, and keeps r²SCAN's own gap, which is about 3.6 eV on its k-mesh, though a mesh can miss the band edges.", "d is half of χ⁽²⁾, in Voigt's notation with x along a, y along b and z normal to both. Symmetry, and Kleinman's at low frequency, gives the entries that aren't listed, and all change sign in the inverted crystal.", "A powder's d is Kurtz and Perry's root mean square over orientations, which ignores phase matching. The largest d is a size, without its sign.", "Miller's ratio is the powder's d over the cube of the mean linear susceptibility.", "The remaining notes are on the crystal's structure and ground state.", "In a wide-gap oxide of Ti, V, Nb, Ta, Mo or W, the gap in r²SCAN is typically 0 to 15% below the measured edge of absorption, by our tests."], "values": {"powder_d_pm_per_V": 1.31, "largest_d_with_pump_and_harmonic_polarised_alike_pm_per_V": 1.74, "light_polarised_for_that_d": "at θ = 53° from z and φ = 128° from x", "d_pm_per_V": {"d23": 1.25, "d16": 1.18, "d22": 0.66, "d14": -0.16}, "refractive_indices_for_light_polarised": {"at θ = 22° from z and φ = 180° from x": 2.065, "along b": 2.08, "at θ = 68° from z and φ = 0° from x": 2.088}, "miller_ratio_pm_per_V": 0.036}, "structure": {"cell": {"a": 5.217, "b": 9.892, "c": 7.319, "beta": 110.52}, "sites": [["Ga", "2a", 0.1212, 0, 0.4047], ["Ga", "2a", 0.223, 0.3113, 0.9298], ["Ga", "2a", 0.223, 0.6852, 0.9313], ["Ga", "2a", 0.2285, 0.6831, 0.4321], ["Ti", "2a", 0.1407, 0.9992, 0.9091], ["Ti", "2a", 0.2408, 0.3109, 0.4349], ["O", "2a", 0.0151, 0.4988, 0.3729], ["O", "2a", 0.0124, 0.5014, 0.8841], ["O", "2a", 0.1115, 0.683, 0.1555], ["O", "2a", 0.1316, 0.3336, 0.6558], ["O", "2a", 0.1237, 0.3224, 0.1577], ["O", "2a", 0.1131, 0.6744, 0.6511], ["O", "2a", 0.3988, 0.1346, 0.4788], ["O", "2a", 0.4067, 0.1308, 0.9737], ["O", "2a", 0.4027, 0.8662, 0.972], ["O", "2a", 0.4024, 0.865, 0.4802]], "relaxed_in": "r²SCAN", "starting_structure": "a calculated one from the Materials Project"}, "ground_state": {"method": "r²SCAN", "program": "dft", "energy_above_hull_meV_per_atom": 40, "magnetic_order": "none"}, "run_times": {"this_property": ["r²SCAN DFPT Raman tensors and χ⁽²⁾ with their ground state (32 atoms, 18 k-points, 24-point k-mesh for the density and further k-points of its own for the field's response): 7.1 min on 16 vCPUs (Intel Xeon)."]}}